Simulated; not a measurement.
{"material": "amorphous SiO₂/largely crystalline HfO₂ with an oxide layer of Ge", "family": "dipole layers between amorphous silica and largely crystalline hafnia", "design": {"dopant": "Ge", "codopant": null, "share": 50}, "added_cations_1e14_per_cm2": {"Ge": 7.26}, "method": "Learned potentials made this structure. NEP89 quenched the two films, and PET-MAD relaxed them, and then, with every mass set to 25 u, melted the middle of the stack at 5000 K, held it at 3200 K for 4.5 ps, cooled it to 1400 K in 9 ps and then to 100 K, and relaxed it. r²SCAN at 500 eV (PAW, Γ point, dipole correction) then relaxed it for up to 12 steps, towards 0.12 eV/Å. Atoms tagged 0 stayed where the potentials put them, and those tagged 2 moved as one body. The undoped stacks' and crystalline oxides' values were calculated beforehand in the DFT code, with the same PAW files. A threshold shift is the vacuum step of a blank, which is the same stack with a layer of HfO₂, less this stack's.", "check_against_measurements": "This method missed its check: for six elements, differences between mean shifts were 0.32 V off, where 0.25 was allowed and predicting no change gives 0.44. That supports a large change's direction, and not its size. The other quantities are unchecked. No measured shift was compared for Ge.", "limits": "There is no silicon channel, gate metal or fixed charge, and the layer was put at the interface by hand. The potentials have no explicit long-range electrostatics. PET-MAD's energies favour large dipoles more than r²SCAN's do, so it probably exaggerates differences between layers. The slab's free faces can set its gap. The melt's height is fixed by an assumed volume for each oxide, which the added thickness mostly repeats.", "note": "This is one small glass. Its step scatters from glass to glass by 0.6 to 1.2 V, depending on the layer, so only the mean of many is a prediction. A state's shares are as the DFT code divides it among the atoms, and another division would give other shares.", "zero_of_the_shifts": "The blank only adds HfO₂ to HfO₂, which should shift nothing, yet its vacuum step lies 0.26 ± 0.05 V from that of the stack with no layer, for an unknown cause. So the zero of these shifts is unsure by about that much, and those from the blank were mostly more negative than the measured ones.", "threshold_shift_of_all_cells_V": {"mean": 0.011, "standard_error": 0.078, "cells": 122, "mean_from_the_stack_with_no_layer": 0.277}, "r2SCAN": {"vacuum_step_hafnia_less_silica_eV": -2.182, "slab_gap_eV": 3.937, "highest_filled_state_shares": {"O": 0.96, "Si": 0.01, "Hf": 0.02, "Ge": 0.02}, "lowest_empty_state_shares": {"O": 0.58, "Si": 0.01, "Hf": 0.08, "Ge": 0.33}, "threshold_shift_V": 0.831, "largest_force_left_eV_per_angstrom": 0.079, "dopants": {"Ge": {"effective_coordination_number": 4.2, "oxygen_bond_angstrom": 1.783, "share_of_its_oxygens_on_Si": 0.08, "share_of_its_oxygens_on_Hf": 0.58}}, "Si_O_Si_bridges": 47, "oxygens_on_one_Si": 2, "O_O_bonds": 0}, "structure_from_the_learned_potentials": {"cell_angstrom": [10.5, 10.5, 29.0], "elements": "O O O O Si O O Si O Si O Si O O O O O Si Si O O Si Si Si O Si O O O Si O O O Si Si O O O Si O Si O O Si O Si O O Si O O O O O Si O O O O O O Si O Si Si O O O Si O O Si O O Hf O O O O O Hf O Hf Hf O O O Hf Hf O Hf Hf O O Hf Hf O O O O O O O O O Hf O O Hf Hf O O O O O O O Hf O O O Hf Hf Hf O Hf Hf O O O Hf O O O Hf O O O Hf O Hf O Hf O O Ge O O Ge O O O O O Ge Ge Ge O O O Ge O O O O O Ge Ge", "tags": "111010101100111010101010011111110101000001110000000000011001110011110001112212122212112122222111111122121221212212112121112111222212211221112122111111111111111111111111", "positions_angstrom": [[2.429, 5.902, 11.528], [7.76, 8.399, 9.643], [9.921, 2.531, 12.048], [5.884, 2.443, 5.58], [0.774, 1.802, 11.567], [0.564, 1.267, 5.495], [2.943, 10.435, 14.989], [8.22, 1.629, 8.38], [8.674, 6.004, 9.511], [3.649, 5.426, 10.56], [4.979, 0.571, 7.346], [3.121, 4.092, 7.763], [6.572, 9.585, 11.734], [0.541, 9.454, 9.807], [0.911, 8.068, 12.03], [8.508, 2.124, 5.341], [9.131, 9.365, 11.668], [9.2, 8.319, 5.957], [1.468, 8.343, 9.07], [8.0, 7.351, 5.351], [5.468, 0.631, 10.026], [5.835, 0.018, 8.599], [7.774, 8.59, 11.25], [1.862, 1.843, 8.857], [3.276, 1.653, 5.711], [4.358, 7.849, 9.111], [8.282, 2.027, 9.985], [3.141, 4.982, 9.097], [10.217, 5.72, 11.64], [1.006, 6.619, 11.268], [8.035, 4.274, 11.455], [0.959, 6.921, 9.666], [7.012, 6.582, 7.628], [8.665, 5.743, 11.126], [3.934, 6.487, 6.25], [2.999, 8.615, 9.551], [9.583, 1.3, 7.577], [5.411, 6.386, 5.556], [4.66, 1.943, 6.53], [0.157, 7.94, 5.308], [6.974, 6.236, 6.027], [0.805, 0.26, 12.087], [3.203, 1.977, 9.803], [8.389, 2.67, 11.514], [1.915, 0.639, 7.766], [9.534, 1.0, 5.974], [1.792, 3.168, 7.895], [2.84, 7.321, 5.391], [8.152, 7.243, 8.589], [7.395, 0.229, 8.192], [2.162, 9.77, 5.505], [4.149, 7.168, 7.692], [7.429, 4.682, 5.709], [3.195, 5.057, 6.475], [1.643, 8.293, 5.888], [4.728, 1.656, 12.059], [4.661, 6.693, 10.252], [9.048, 9.944, 5.706], [7.467, 2.858, 7.622], [0.372, 0.705, 16.376], [4.23, 4.069, 11.236], [5.288, 0.157, 11.571], [4.41, 3.12, 7.619], [1.981, 0.748, 6.12], [3.608, 2.554, 11.296], [0.668, 1.798, 9.932], [5.481, 8.95, 8.807], [2.146, 2.533, 12.056], [7.337, 3.072, 6.014], [9.196, 7.953, 7.56], [1.437, 8.235, 7.485], [0.223, 9.416, 11.416], [0.486, 0.629, 19.274], [0.655, 8.534, 19.96], [2.313, 0.576, 23.264], [0.56, 6.975, 23.688], [8.559, 0.342, 17.402], [2.316, 9.823, 21.68], [7.571, 3.761, 20.043], [5.814, 9.83, 21.676], [9.312, 0.577, 23.262], [5.813, 7.303, 21.877], [9.17, 10.198, 19.49], [5.813, 0.58, 23.26], [8.875, 6.391, 19.116], [0.247, 8.996, 15.544], [5.813, 2.053, 21.87], [2.136, 5.151, 16.221], [7.564, 8.417, 22.16], [7.564, 4.534, 23.633], [5.813, 5.829, 23.265], [0.565, 3.162, 22.162], [4.064, 4.534, 23.637], [0.663, 3.373, 19.881], [7.5, 7.656, 18.019], [0.72, 2.378, 17.692], [6.394, 6.507, 14.251], [3.952, 0.714, 19.764], [4.06, 5.89, 19.984], [3.899, 8.686, 19.986], [0.563, 4.532, 23.633], [9.314, 7.298, 21.867], [8.716, 0.191, 14.444], [7.566, 6.977, 23.687], [7.589, 8.824, 19.998], [7.564, 3.167, 22.159], [2.313, 7.295, 21.874], [7.942, 8.584, 16.016], [4.062, 8.415, 22.164], [9.421, 4.482, 19.562], [7.564, 9.785, 23.635], [0.562, 9.782, 23.631], [7.207, 2.168, 15.648], [2.313, 2.046, 21.872], [7.563, 0.937, 19.587], [2.773, 6.123, 17.883], [4.061, 6.975, 23.692], [5.766, 4.659, 19.632], [9.314, 2.048, 21.872], [0.67, 5.858, 19.629], [6.196, 6.455, 19.012], [2.409, 4.833, 19.567], [4.063, 3.166, 22.162], [4.339, 7.326, 18.502], [5.66, 0.962, 17.863], [2.249, 10.042, 19.476], [2.313, 5.826, 23.265], [5.813, 4.581, 21.678], [4.062, 1.726, 23.688], [4.064, 9.784, 23.637], [7.37, 2.091, 17.613], [7.562, 1.727, 23.686], [9.311, 9.826, 21.677], [5.172, 7.04, 16.698], [5.858, 10.214, 19.569], [9.314, 4.575, 21.676], [0.563, 1.724, 23.691], [2.557, 3.548, 17.969], [4.113, 2.153, 18.354], [9.437, 8.647, 18.129], [9.313, 5.828, 23.259], [5.751, 3.47, 17.995], [0.564, 8.412, 22.159], [2.315, 4.574, 21.681], [5.805, 8.861, 18.174], [7.242, 1.133, 14.234], [3.85, 5.14, 15.193], [1.544, 6.442, 14.821], [0.16, 7.228, 15.421], [4.1, 9.769, 12.29], [2.299, 9.038, 17.655], [7.434, 1.895, 12.623], [7.86, 7.029, 11.791], [2.508, 1.056, 17.589], [4.257, 9.691, 14.048], [9.255, 10.017, 15.973], [10.463, 7.274, 18.773], [0.31, 6.586, 17.099], [9.305, 6.758, 14.415], [4.081, 3.359, 20.036], [7.769, 6.923, 15.227], [9.242, 3.058, 18.049], [0.835, 3.641, 16.199], [5.779, 0.106, 14.294], [4.057, 7.999, 14.364], [7.794, 6.103, 16.744], [4.821, 6.588, 15.079], [1.891, 10.221, 16.373]]}, "structure_after_r2SCAN": {"cell_angstrom": [10.5, 10.5, 29.0], "elements": "O O O O Si O O Si O Si O Si O O O O O Si Si O O Si Si Si O Si O O O Si O O O Si Si O O O Si O Si O O Si O Si O O Si O O O O O Si O O O O O O Si O Si Si O O O Si O O Si O O Hf O O O O O Hf O Hf Hf O O O Hf Hf O Hf Hf O O Hf Hf O O O O O O O O O Hf O O Hf Hf O O O O O O O Hf O O O Hf Hf Hf O Hf Hf O O O Hf O O O Hf O O O Hf O Hf O Hf O O Ge O O Ge O O O O O Ge Ge Ge O O O Ge O O O O O Ge Ge", "tags": "111010101100111010101010011111110101000001110000000000011001110011110001112212122212112122222111111122121221212212112121112111222212211221112122111111111111111111111111", "positions_angstrom": [[2.449, 5.903, 11.519], [7.753, 8.411, 9.617], [9.933, 2.532, 12.055], [5.884, 2.443, 5.58], [0.79, 1.812, 11.568], [0.564, 1.267, 5.495], [3.045, 10.369, 14.742], [8.22, 1.629, 8.38], [8.699, 6.011, 9.495], [3.66, 5.421, 10.548], [4.979, 0.571, 7.346], [3.121, 4.092, 7.763], [6.635, 9.645, 11.688], [0.553, 9.462, 9.788], [0.928, 8.075, 12.017], [8.508, 2.124, 5.341], [9.167, 9.39, 11.632], [9.2, 8.319, 5.957], [1.47, 8.339, 9.063], [8.0, 7.351, 5.351], [5.538, 0.736, 9.988], [5.835, 0.018, 8.599], [7.814, 8.62, 11.213], [1.862, 1.843, 8.857], [3.276, 1.653, 5.711], [4.351, 7.84, 9.118], [8.329, 2.048, 9.959], [3.127, 4.981, 9.096], [10.251, 5.708, 11.613], [1.031, 6.623, 11.256], [8.069, 4.293, 11.437], [0.957, 6.921, 9.658], [7.012, 6.582, 7.628], [8.703, 5.756, 11.104], [3.934, 6.487, 6.25], [2.992, 8.591, 9.563], [9.583, 1.3, 7.577], [5.411, 6.386, 5.556], [4.66, 1.943, 6.53], [0.157, 7.94, 5.308], [6.974, 6.236, 6.027], [0.846, 0.267, 12.075], [3.202, 1.966, 9.808], [8.424, 2.693, 11.466], [1.915, 0.639, 7.766], [9.534, 1.0, 5.974], [1.792, 3.168, 7.895], [2.84, 7.321, 5.391], [8.152, 7.243, 8.589], [7.395, 0.229, 8.192], [2.162, 9.77, 5.505], [4.149, 7.168, 7.692], [7.429, 4.682, 5.709], [3.195, 5.057, 6.475], [1.643, 8.293, 5.888], [4.733, 1.665, 12.055], [4.68, 6.678, 10.242], [9.048, 9.944, 5.706], [7.467, 2.858, 7.622], [0.491, 0.685, 16.12], [4.242, 4.066, 11.223], [5.349, 0.214, 11.5], [4.41, 3.12, 7.619], [1.981, 0.748, 6.12], [3.609, 2.558, 11.292], [0.675, 1.812, 9.937], [5.454, 8.973, 8.864], [2.152, 2.561, 12.063], [7.337, 3.072, 6.014], [9.196, 7.953, 7.56], [1.437, 8.235, 7.485], [0.257, 9.43, 11.395], [0.643, 0.657, 18.997], [0.816, 8.556, 19.634], [2.48, 0.617, 22.922], [0.728, 7.016, 23.346], [8.663, 0.348, 17.137], [2.484, 9.864, 21.338], [7.732, 3.796, 19.68], [5.981, 9.871, 21.334], [9.48, 0.618, 22.92], [5.981, 7.344, 21.535], [9.324, 10.236, 19.162], [5.98, 0.621, 22.918], [9.045, 6.446, 18.808], [0.408, 8.994, 15.262], [5.98, 2.094, 21.528], [2.302, 5.105, 15.863], [7.732, 8.458, 21.818], [7.731, 4.576, 23.291], [5.98, 5.87, 22.923], [0.732, 3.204, 21.82], [4.232, 4.575, 23.295], [0.825, 3.42, 19.562], [7.649, 7.681, 17.698], [0.866, 2.392, 17.354], [6.552, 6.447, 13.967], [4.104, 0.757, 19.457], [4.211, 5.928, 19.649], [4.08, 8.726, 19.653], [0.731, 4.574, 23.291], [9.481, 7.339, 21.525], [8.819, 0.207, 14.227], [7.734, 7.018, 23.345], [7.756, 8.854, 19.654], [7.732, 3.208, 21.817], [2.481, 7.336, 21.532], [8.072, 8.581, 15.71], [4.23, 8.456, 21.822], [9.594, 4.532, 19.222], [7.731, 9.826, 23.293], [0.729, 9.823, 23.289], [7.305, 2.18, 15.43], [2.481, 2.087, 21.53], [7.718, 0.978, 19.32], [2.957, 6.095, 17.517], [4.229, 7.016, 23.35], [5.916, 4.69, 19.291], [9.482, 2.09, 21.53], [0.845, 5.889, 19.278], [6.344, 6.48, 18.672], [2.568, 4.854, 19.218], [4.23, 3.207, 21.82], [4.484, 7.351, 18.163], [5.823, 0.987, 17.582], [2.408, 10.08, 19.157], [2.48, 5.867, 22.923], [5.98, 4.622, 21.336], [4.23, 1.767, 23.346], [4.232, 9.825, 23.295], [7.526, 2.141, 17.376], [7.73, 1.768, 23.344], [9.478, 9.867, 21.335], [5.331, 7.073, 16.366], [6.007, 10.238, 19.238], [9.482, 4.616, 21.334], [0.731, 1.765, 23.349], [2.693, 3.536, 17.638], [4.26, 2.162, 18.024], [9.617, 8.691, 17.774], [9.48, 5.87, 22.917], [5.884, 3.496, 17.67], [0.732, 8.453, 21.817], [2.483, 4.616, 21.339], [5.959, 8.888, 17.842], [7.308, 1.091, 14.069], [4.029, 5.083, 14.878], [1.697, 6.414, 14.492], [0.331, 7.225, 15.106], [4.153, 9.762, 12.093], [2.429, 9.001, 17.376], [7.42, 1.889, 12.493], [7.919, 7.062, 11.755], [2.654, 1.019, 17.291], [4.357, 9.623, 13.831], [9.384, 9.994, 15.725], [10.632, 7.313, 18.428], [0.477, 6.59, 16.777], [9.458, 6.781, 14.13], [4.238, 3.395, 19.696], [7.92, 6.909, 14.933], [9.423, 3.095, 17.726], [1.004, 3.594, 15.831], [5.845, 0.067, 14.168], [4.176, 7.914, 14.042], [7.963, 6.099, 16.455], [4.981, 6.54, 14.772], [1.979, 10.171, 16.095]]}, "run_times": ["melt and quench of 2 cells with the learned potential PET-MAD, 64 runs (168 atoms): 2,081 to 5,471 s each on 4 vCPUs (AMD EPYC, Intel Xeon).", "r²SCAN relaxation, 127 runs (168 atoms): 105 to 749 s each on 16 vCPUs (AMD EPYC, Intel Xeon).", "HSE06 single point, 4 runs (168 atoms): 431 to 1,491 s each on 16 vCPUs (AMD EPYC, Intel Xeon)."]}